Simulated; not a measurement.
{"formula": "Sr", "space_group": "Fm-3m", "property": "relaxed structure and ground state", "method": {"name": "HSEsol", "program": "dft", "in_general": "The crystal is relaxed with density functional theory in a plane-wave PAW code, using HSEsol, a hybrid of PBEsol with a quarter of exact exchange at short range, with spin. DFT starts from a learned potential's guess (PET-MAD or PET-OMat) where that lies near the starting structure, and from the starting structure too where the guess goes far. A few collinear magnetic orders are tried wherever a moment survives, and the relaxation keeps the starting symmetry unless such an order lowers it. All this is at 0 K, for perfectly ordered crystals, without zero-point energy, spin–orbit coupling, a Hubbard U or long-range dispersion forces. Here r²SCAN relaxes each crystal first and searches its magnetic orders. HSEsol then relaxes it again on a coarser k-mesh, and its energy is corrected to the usual mesh by the change that r²SCAN shows between the two. In HSE06, where we tested it, that leaves an error of about 2 meV per atom in an insulator, and up to 20 in a metal. Where both functionals give a crystal no moments and a gap of over 0.15 eV, and r²SCAN shows that the coarser mesh displaces its structure, that is corrected in the same way.", "caveats": ["HSEsol keeps HSE06's screening length, which HSE06's authors chose partly by its agreement with 13 solids' measured band gaps."]}, "notes": ["HSEsol began from r²SCAN's result, and ran on a coarser k-mesh. Its energy is corrected to the usual mesh by the change that r²SCAN shows between the two, which in a metal leaves it uncertain by 5 to 20 meV per atom."], "structure": {"cell": {"a": 6.034}, "sites": [["Sr", "4a", 0, 0, 0]], "relaxed_in": "HSEsol", "starting_structure": "a measured one from the Crystallography Open Database", "before_relaxation": {"space_group": "Fm-3m", "cell": {"a": 6.085}, "sites": [["Sr", "4a", 0, 0, 0]]}}, "values": {"volume_Å3_per_atom": 54.93, "density_g_per_cm3": 2.65, "formation_energy_eV_per_atom": 0.0, "band_gap_eV": 0.0, "magnetic_order": "ferromagnetic", "net_spin_moment_μB_per_formula_unit": 0.16, "largest_atomic_spin_moment_μB": 0.07}, "measured": ["Measured at an unlisted temperature: a = 6.085 Å (Wyckoff, Crystal Structures, volume 1, 1963; COD 9008484). The relaxed volume is 2.5% smaller."], "notes_on_the_results": {"notes": ["Relaxed Sr: space group Fm-3m, 1 atom in the primitive cell, 54.93 Å³ per atom, 2.65 g/cm³", "Neighbours: Sr has 12 Sr at 4.27 Å [cuboctahedron].", "Formation energy: 0.000 eV per atom, from fcc Sr (space group Fm-3m, ferromagnetic in the lowest state that our search found in HSEsol, unlike the real metal).", "Magnetism: ferromagnetic, with a net moment of 0.16 μB per formula unit (μ₀M = 0.033 T). The moments within atomic spheres, whose radii are about 0.4 of each atom's shortest bond and so grow with it, are Sr 0.07 μB. This order is the lowest that a search in r²SCAN found from two collinear starts. In r²SCAN itself, the best order with opposed spins lies 8.7 meV per Sr above parallel spins.", "r²SCAN had relaxed the crystal to 57.20 Å³ per atom.", "Band gap (HSEsol): none, so it is a metal."]}, "run_times": {"this_calculation": ["r²SCAN single point, 7 runs (1 atom): from 4 s (1,024 k-points, light settings) to 12 s (16×16×16 k-mesh, spin-polarised) on 4 vCPUs, summing to 46 s.", "r²SCAN relaxation, 4 runs (1 atom): from 8 s (15×15×15 k-mesh, 4 steps) to 16 s (15×15×15 k-mesh, spin-polarised, 2 steps) on 4 vCPUs (Intel Xeon), summing to 50 s.", "HSEsol single point, 2 runs (1 atom, 9×9×9 k-mesh): 8 s and 20 s (spin-polarised) on 16 vCPUs (AMD EPYC).", "HSEsol relaxation, 2 runs (1 atom, 9×9×9 k-mesh, 5 steps): 44 s and 83 s (spin-polarised) on 16 vCPUs (AMD EPYC).", "Together these used 48 vCPU-minutes."]}}